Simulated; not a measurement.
{"material": "amorphous SiO₂/largely crystalline HfO₂ with an oxide layer of 75% Lu and 25% Ga", "family": "dipole layers between amorphous silica and largely crystalline hafnia", "design": {"dopant": "Ga", "codopant": "Lu", "share": 75}, "added_cations_1e14_per_cm2": {"Ga": 1.81, "Lu": 5.44}, "method": "Learned potentials made this structure. NEP89 quenched the two films, and PET-MAD relaxed them, and then, with every mass set to 25 u, melted the middle of the stack at 5000 K, held it at 3200 K for 4.5 ps, cooled it to 1400 K in 9 ps and then to 100 K, and relaxed it. r²SCAN at 500 eV (PAW, Γ point, dipole correction) then relaxed it for up to 12 steps, towards 0.12 eV/Å. Atoms tagged 0 stayed where the potentials put them, and those tagged 2 moved as one body. The undoped stacks' and crystalline oxides' values were calculated beforehand in the DFT code, with the same PAW files. A threshold shift is the vacuum step of a blank, which is the same stack with a layer of HfO₂, less this stack's.", "check_against_measurements": "This method missed its check: for six elements, differences between mean shifts were 0.32 V off, where 0.25 was allowed and predicting no change gives 0.44. That supports a large change's direction, and not its size. The other quantities are unchecked. No measured shift was compared for Ga. No measured shift was compared for Lu.", "limits": "There is no silicon channel, gate metal or fixed charge, and the layer was put at the interface by hand. The potentials have no explicit long-range electrostatics. PET-MAD's energies favour large dipoles more than r²SCAN's do, so it probably exaggerates differences between layers. The slab's free faces can set its gap. The melt's height is fixed by an assumed volume for each oxide, which the added thickness mostly repeats.", "note": "This is one small glass. Its step scatters from glass to glass by 0.6 to 1.2 V, depending on the layer, so only the mean of many is a prediction. A state's shares are as the DFT code divides it among the atoms, and another division would give other shares.", "zero_of_the_shifts": "The blank only adds HfO₂ to HfO₂, which should shift nothing, yet its vacuum step lies 0.26 ± 0.05 V from that of the stack with no layer, for an unknown cause. So the zero of these shifts is unsure by about that much, and those from the blank were mostly more negative than the measured ones. This layer's mean shift is negative from the blank and positive from the stack with no layer, so the calculation doesn't show which way it moves a threshold.", "threshold_shift_of_all_cells_V": {"mean": -0.138, "standard_error": 0.07, "cells": 128, "mean_from_the_stack_with_no_layer": 0.127}, "r2SCAN": {"vacuum_step_hafnia_less_silica_eV": -1.155, "slab_gap_eV": 4.2, "highest_filled_state_shares": {"O": 0.87, "Si": 0.03, "Hf": 0.0, "Ga": 0.0, "Lu": 0.1}, "lowest_empty_state_shares": {"O": 0.41, "Si": 0.0, "Hf": 0.58, "Ga": 0.01, "Lu": 0.0}, "threshold_shift_V": -0.75, "largest_force_left_eV_per_angstrom": 0.114, "dopants": {"Ga": {"effective_coordination_number": 3.9, "oxygen_bond_angstrom": 1.858, "share_of_its_oxygens_on_Si": 0.0, "share_of_its_oxygens_on_Hf": 0.57}, "Lu": {"effective_coordination_number": 5.05, "oxygen_bond_angstrom": 2.195, "share_of_its_oxygens_on_Si": 0.57, "share_of_its_oxygens_on_Hf": 0.38}}, "Si_O_Si_bridges": 42, "oxygens_on_one_Si": 12, "O_O_bonds": 0}, "structure_from_the_learned_potentials": {"cell_angstrom": [10.5, 10.5, 29.0], "elements": "O O O O O Si O Si O O O O Si O Si O Si O Si O O O O Si O Si Si Si O Si O O O Si O Si Si O Si Si O O Si O O Si O Si O O O O O O O Si Si O O O O Si O O O O O O Si O O Si O Hf O O O O Hf Hf O O Hf O O Hf O O Hf O Hf O O O O O Hf O Hf O O O O O O O Hf O O O Hf Hf Hf O O Hf O Hf Hf O O O Hf Hf Hf O O O O O O Hf Hf Hf O O Hf O O O O O O Hf Ga Lu O O Lu O Lu O O O O O O O O Ga Lu Lu O Lu", "tags": "00010111010101100110000000010110111000000010110111001100010111111011110112222121121122112121222212112222122121122112121222111122211211121111121211111111111111111111", "positions_angstrom": [[1.98, 3.914, 8.022], [7.871, 2.614, 8.14], [5.545, 5.747, 6.644], [4.418, 7.655, 9.883], [4.013, 0.08, 6.064], [2.419, 3.61, 12.226], [2.014, 7.402, 11.012], [1.2, 6.066, 11.451], [9.98, 6.447, 5.262], [0.21, 5.45, 18.017], [4.756, 4.007, 8.412], [7.114, 0.723, 11.887], [0.583, 4.335, 8.752], [6.48, 9.226, 10.383], [4.189, 9.831, 13.288], [0.914, 9.46, 9.002], [7.845, 2.907, 6.525], [2.26, 5.25, 12.366], [1.945, 0.079, 9.593], [8.814, 4.104, 6.004], [8.344, 1.584, 5.69], [6.611, 7.559, 8.321], [1.002, 4.284, 5.608], [5.262, 9.753, 6.68], [1.362, 9.98, 6.488], [8.335, 0.04, 6.212], [10.143, 5.045, 6.103], [0.121, 1.775, 11.588], [5.351, 8.254, 6.057], [5.734, 4.661, 12.56], [10.487, 0.705, 12.732], [2.798, 0.661, 8.316], [10.335, 1.777, 15.53], [7.766, 10.181, 10.81], [3.028, 3.182, 13.639], [9.176, 7.733, 5.901], [5.084, 4.227, 6.842], [10.095, 8.07, 7.198], [2.203, 3.553, 6.434], [0.196, 9.522, 7.553], [6.27, 3.27, 6.274], [4.989, 9.603, 8.267], [5.815, 1.677, 11.926], [9.394, 0.018, 7.467], [8.302, 0.585, 9.563], [4.6, 3.585, 10.032], [2.123, 1.965, 6.129], [3.357, 8.273, 10.94], [8.795, 9.088, 11.33], [5.428, 2.206, 10.406], [6.756, 10.362, 6.551], [8.835, 9.25, 5.283], [5.126, 9.242, 14.483], [6.051, 3.056, 12.785], [10.26, 2.956, 8.924], [2.582, 0.539, 6.716], [6.294, 7.138, 6.774], [2.962, 9.799, 10.576], [7.734, 7.048, 6.093], [4.215, 8.438, 12.338], [9.191, 2.356, 10.976], [0.431, 3.089, 16.179], [4.85, 5.237, 13.855], [10.469, 6.439, 12.462], [1.067, 1.152, 10.379], [10.331, 5.324, 7.705], [3.133, 3.321, 10.747], [0.746, 5.224, 10.12], [8.886, 2.116, 9.366], [5.171, 4.766, 11.008], [3.7, 4.014, 6.026], [5.644, 8.504, 9.236], [0.108, 0.316, 18.19], [1.934, 7.489, 22.21], [5.431, 0.806, 23.738], [0.183, 1.119, 21.911], [5.43, 3.613, 23.676], [1.983, 7.794, 20.076], [8.934, 2.239, 22.205], [5.592, 1.246, 18.479], [9.115, 6.893, 16.203], [1.931, 0.806, 23.733], [3.673, 3.818, 19.498], [7.15, 8.008, 18.069], [5.435, 8.866, 23.684], [5.434, 7.49, 22.214], [7.18, 5.464, 18.035], [2.229, 10.316, 19.429], [3.684, 10.154, 23.309], [2.178, 6.647, 15.968], [0.185, 10.156, 23.307], [4.658, 0.706, 12.576], [3.683, 1.12, 21.918], [8.934, 6.053, 23.735], [5.428, 6.052, 23.737], [7.187, 8.898, 21.732], [1.911, 1.303, 17.958], [0.183, 6.372, 21.915], [8.906, 1.313, 18.494], [5.438, 7.686, 20.005], [1.932, 6.052, 23.731], [3.683, 6.373, 21.915], [1.93, 3.613, 23.67], [7.182, 6.374, 21.922], [1.807, 2.56, 19.872], [3.676, 3.642, 21.72], [0.18, 4.902, 23.3], [8.995, 10.326, 19.982], [0.183, 8.893, 21.729], [8.945, 5.07, 19.772], [0.213, 4.027, 19.567], [3.679, 4.903, 23.301], [5.432, 2.238, 22.208], [8.991, 2.547, 20.057], [3.599, 7.877, 18.048], [7.184, 10.156, 23.313], [3.749, 5.197, 17.742], [1.932, 2.238, 22.202], [7.287, 9.193, 19.709], [1.936, 8.864, 23.679], [8.932, 3.614, 23.674], [0.178, 3.644, 21.717], [1.935, 6.556, 18.236], [5.436, 6.5, 18.233], [0.305, 9.278, 19.593], [8.914, 7.785, 20.005], [7.181, 3.647, 21.722], [7.183, 1.124, 21.924], [8.935, 8.865, 23.687], [7.158, 2.598, 18.122], [5.401, 10.29, 19.888], [7.181, 4.903, 23.306], [7.167, 4.016, 19.582], [3.759, 9.058, 19.686], [7.305, 0.114, 18.217], [8.938, 0.807, 23.735], [8.976, 6.594, 18.252], [2.029, 5.086, 19.703], [5.468, 2.527, 20.107], [0.298, 7.948, 18.136], [2.038, 2.938, 16.566], [3.692, 8.896, 21.728], [0.532, 4.44, 15.289], [8.934, 7.492, 22.215], [8.817, 8.53, 15.26], [8.534, 7.186, 12.048], [6.917, 5.788, 12.511], [2.186, 0.012, 16.519], [2.994, 4.501, 15.319], [4.926, 10.147, 17.193], [0.303, 6.547, 14.936], [2.752, 9.889, 13.991], [3.83, 2.197, 18.185], [7.865, 7.756, 13.876], [0.903, 3.097, 12.082], [5.486, 7.394, 16.219], [5.355, 5.007, 19.721], [0.053, 8.712, 14.742], [10.328, 2.915, 17.782], [6.406, 9.134, 16.667], [3.476, 8.942, 16.038], [0.812, 0.173, 14.537], [7.801, 9.85, 15.826], [5.849, 7.185, 14.099]]}, "structure_after_r2SCAN": {"cell_angstrom": [10.5, 10.5, 29.0], "elements": "O O O O O Si O Si O O O O Si O Si O Si O Si O O O O Si O Si Si Si O Si O O O Si O Si Si O Si Si O O Si O O Si O Si O O O O O O O Si Si O O O O Si O O O O O O Si O O Si O Hf O O O O Hf Hf O O Hf O O Hf O O Hf O Hf O O O O O Hf O Hf O O O O O O O Hf O O O Hf Hf Hf O O Hf O Hf Hf O O O Hf Hf Hf O O O O O O Hf Hf Hf O O Hf O O O O O O Hf Ga Lu O O Lu O Lu O O O O O O O O Ga Lu Lu O Lu", "tags": "00010111010101100110000000010110111000000010110111001100010111111011110112222121121122112121222212112222122121122112121222111122211211121111121211111111111111111111", "positions_angstrom": [[1.98, 3.914, 8.022], [7.871, 2.614, 8.14], [5.545, 5.747, 6.644], [4.457, 7.645, 9.817], [4.013, 0.08, 6.064], [2.57, 3.543, 12.173], [2.118, 7.389, 10.976], [1.354, 6.033, 11.406], [9.98, 6.447, 5.262], [0.648, 5.737, 17.676], [4.756, 4.007, 8.412], [7.273, 0.688, 11.883], [0.583, 4.335, 8.752], [6.517, 9.275, 10.354], [4.338, 9.929, 13.07], [0.914, 9.46, 9.002], [7.845, 2.907, 6.525], [2.447, 5.196, 12.24], [1.939, 0.086, 9.588], [8.814, 4.104, 6.004], [8.344, 1.584, 5.69], [6.611, 7.559, 8.321], [1.002, 4.284, 5.608], [5.262, 9.753, 6.68], [1.362, 9.98, 6.488], [8.335, 0.04, 6.212], [10.143, 5.045, 6.103], [0.134, 1.826, 11.548], [5.351, 8.254, 6.057], [5.909, 4.676, 12.43], [10.435, 0.713, 12.634], [2.798, 0.661, 8.316], [10.636, 2.008, 15.294], [7.866, 10.152, 10.764], [3.268, 3.184, 13.555], [9.176, 7.733, 5.901], [5.084, 4.227, 6.842], [10.095, 8.07, 7.198], [2.203, 3.553, 6.434], [0.196, 9.522, 7.553], [6.27, 3.27, 6.274], [4.989, 9.603, 8.267], [6.024, 1.711, 11.831], [9.394, 0.018, 7.467], [8.388, 0.624, 9.571], [4.695, 3.542, 9.995], [2.123, 1.965, 6.129], [3.43, 8.29, 10.878], [8.911, 9.007, 11.099], [5.663, 2.246, 10.31], [6.756, 10.362, 6.551], [8.835, 9.25, 5.283], [5.315, 9.428, 14.269], [6.266, 3.091, 12.688], [10.26, 2.956, 8.924], [2.582, 0.539, 6.716], [6.294, 7.138, 6.774], [2.978, 9.807, 10.56], [7.734, 7.048, 6.093], [4.395, 8.466, 12.211], [9.208, 2.479, 10.974], [0.745, 3.328, 15.917], [5.067, 5.327, 13.707], [10.666, 6.446, 12.438], [1.066, 1.187, 10.333], [10.331, 5.324, 7.705], [3.254, 3.185, 10.7], [0.772, 5.228, 10.11], [8.887, 2.162, 9.376], [5.212, 4.758, 10.948], [3.7, 4.014, 6.026], [5.681, 8.526, 9.226], [0.61, 0.658, 17.878], [2.416, 7.761, 21.816], [5.914, 1.078, 23.344], [0.666, 1.391, 21.517], [5.913, 3.885, 23.282], [2.436, 8.056, 19.7], [9.417, 2.511, 21.811], [6.071, 1.476, 18.146], [9.436, 7.079, 15.878], [2.414, 1.078, 23.339], [4.116, 4.052, 19.092], [7.575, 8.23, 17.691], [5.918, 9.138, 23.29], [5.917, 7.762, 21.82], [7.63, 5.684, 17.683], [2.739, 10.538, 19.088], [4.167, 10.427, 22.915], [2.601, 6.94, 15.653], [0.668, 10.429, 22.913], [4.775, 0.803, 12.367], [4.166, 1.392, 21.524], [9.416, 6.326, 23.341], [5.911, 6.324, 23.343], [7.67, 9.17, 21.338], [2.47, 1.48, 17.622], [0.666, 6.644, 21.522], [9.35, 1.584, 18.097], [5.928, 7.944, 19.622], [2.414, 6.325, 23.337], [4.166, 6.645, 21.521], [2.412, 3.885, 23.276], [7.665, 6.646, 21.528], [2.275, 2.807, 19.461], [4.159, 3.915, 21.326], [0.663, 5.174, 22.906], [9.45, 10.588, 19.572], [0.666, 9.165, 21.335], [9.388, 5.335, 19.431], [0.637, 4.283, 19.197], [4.162, 5.175, 22.908], [5.915, 2.51, 21.814], [9.435, 2.799, 19.688], [4.06, 8.0, 17.744], [7.667, 10.428, 22.92], [4.167, 5.345, 17.341], [2.415, 2.51, 21.808], [7.764, 9.452, 19.314], [2.419, 9.136, 23.285], [9.415, 3.886, 23.28], [0.661, 3.916, 21.323], [2.352, 6.812, 17.962], [5.878, 6.706, 17.872], [0.775, 9.552, 19.213], [9.392, 8.056, 19.615], [7.664, 3.919, 21.328], [7.666, 1.396, 21.53], [9.418, 9.137, 23.293], [7.596, 2.838, 17.755], [5.927, 10.572, 19.606], [7.664, 5.176, 22.912], [7.623, 4.255, 19.204], [4.308, 9.32, 19.273], [7.759, 0.346, 17.783], [9.421, 1.079, 23.341], [9.388, 6.831, 17.906], [2.482, 5.328, 19.364], [5.931, 2.786, 19.719], [0.769, 8.244, 17.738], [2.331, 3.163, 16.38], [4.175, 9.168, 21.334], [0.94, 4.658, 15.014], [9.417, 7.764, 21.821], [9.025, 8.651, 14.866], [8.74, 7.083, 11.794], [7.093, 5.778, 12.278], [2.566, 0.198, 16.161], [3.339, 4.704, 15.128], [5.236, 10.217, 17.091], [0.669, 6.761, 14.692], [2.88, 9.917, 13.695], [4.337, 2.426, 17.768], [8.036, 7.81, 13.556], [1.03, 3.065, 12.088], [5.86, 7.548, 15.881], [5.785, 5.252, 19.342], [0.277, 8.883, 14.45], [10.52, 3.304, 17.434], [6.702, 9.316, 16.322], [3.724, 9.021, 15.769], [1.042, 0.327, 14.345], [8.014, 10.015, 15.352], [6.014, 7.333, 13.764]]}, "run_times": ["melt and quench of 2 cells with the learned potential PET-MAD, 64 runs (164 atoms): 2,304 to 6,166 s each on 4 vCPUs (AMD EPYC, Intel Xeon).", "r²SCAN relaxation, 128 runs (164 atoms): 111 to 1,505 s each on 16 vCPUs (AMD EPYC, Intel Xeon).", "HSE06 single point, 4 runs (164 atoms): 470 to 1,416 s each on 16 vCPUs (AMD EPYC, Intel Xeon)."]}